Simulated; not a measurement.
{"formula": "Ca2MnAlSe5", "space_group": "Cmc2_1", "property": "phonon spectrum", "method": {"name": "harmonic phonons by finite displacements in r²SCAN", "program": "The DFT code for the forces and phonopy 4.13 for the dynamical matrices, with our own scripts for the force constants, their interpolation and the sums", "known_error": "In our tests on crystals that r²SCAN makes magnetic metals, the highest optical frequency at Γ, without any longitudinal shift, was typically 4% from the measured one and at worst 19% (12 crystals), but it gave a stable ferromagnet (hcp Co) a large imaginary mode in two programs. Those tests had phonopy's usual interpolation, and not this one, which hasn't been tested against measurement. It's least sure for the softest sound waves, which it can make too stiff or too soft, and so for the displacements, above all in layers, chains or molecules."}, "notes": ["The force constants are from frozen waves at 6 distinct wavevectors, on a superlattice that is at least 7 Å across. The softest waves were calculated again with more k-points.", "The electrons are smeared by 0.15 eV, which weakens any anomaly that comes from the Fermi surface.", "On a superlattice under 10 Å across the displacements may be off by 5% or more, since it has few of the long waves on which they rest.", "The sums over the modes are given whether or not the crystal survives to each temperature, and leave out anharmonicity, thermal expansion, the electrons' part and the spins' part.", "The k-points can move a metal's low modes far: in our tests a denser mesh raised one by half in one metal, and made a large imaginary one real in another.", "An instability that the Fermi surface causes between the calculated wavevectors could be missed, as could a weak one to a uniform strain.", "The Debye temperature is that of a Debye spectrum with the same mean frequency, and can lie far from the usual one, which rests on the sound waves.", "Wavevectors q are in the reciprocal axes of the conventional cell. After ≡ comes the shortest equivalent one.", "The remaining notes are on the crystal's structure and ground state.", "Without a U, r²SCAN can turn an insulating sulfide or selenide with moments into a metal, as r²SCAN did GaV₄S₈ in our tests, though most such metals had no gap in HSE06 either.", "r²SCAN can give a metal moments that are too large, or that the real one lacks, and can choose the wrong order."], "structure": {"cell": {"a": 3.89, "b": 17.545, "c": 12.613}, "sites": [["Ca", "4a", 0, 0.0999, 0], ["Ca", "4a", 0, 0.1263, 0.3391], ["Mn", "4a", 0, 0.2238, 0.6092], ["Al", "4a", 0, 0.4284, 0.2123], ["Se", "4a", 0, 0.0581, 0.6011], ["Se", "4a", 0, 0.2704, 0.9708], ["Se", "4a", 0, 0.2938, 0.2447], ["Se", "4a", 0, 0.3673, 0.6599], ["Se", "4a", 0, 0.4924, 0.3751]], "relaxed_in": "r²SCAN", "starting_structure": "a calculated one from the Alexandria database"}, "values": {"has_imaginary_modes": false, "highest_frequency_cm-1": 426, "optical_frequencies_at_gamma_cm-1": [37, 49, 63, 67, 69, 69, 70, 74, 77, 78, 80, 88, 89, 92, 97, 101, 104, 104, 112, 115, 121, 130, 134, 136, 138, 139, 146, 147, 149, 155, 167, 168, 176, 177, 181, 182, 184, 186, 188, 196, 202, 216, 218, 225, 229, 322, 324, 327, 336, 415, 426], "frequencies_at_zone_boundary_cm-1": {"q = (1, 0, 1/2) ≡ (0, 1, 1/2)": [22, 22, 44, 44, 46, 46, 55, 55, 56, 56, 69, 69, 82, 82, 91, 91, 94, 94, 102, 102, 107, 107, 108, 108, 132, 132, 135, 135, 144, 144, 151, 151, 155, 155, 176, 176, 181, 181, 187, 187, 190, 190, 201, 201, 219, 219, 228, 228, 323, 323, 333, 333, 421, 421], "q = (0, 0, 1/2)": [24, 24, 32, 32, 47, 47, 64, 64, 66, 66, 80, 80, 82, 82, 88, 88, 92, 92, 102, 102, 106, 106, 124, 124, 131, 131, 142, 142, 144, 144, 146, 146, 155, 155, 171, 171, 181, 181, 183, 183, 187, 187, 199, 199, 219, 219, 226, 226, 323, 323, 332, 332, 421, 421], "q = (1, 0, 0) ≡ (0, 1, 0)": [27, 27, 40, 40, 44, 45, 53, 56, 59, 67, 70, 70, 77, 80, 86, 88, 91, 96, 97, 101, 104, 112, 115, 116, 119, 131, 133, 138, 141, 148, 149, 157, 157, 160, 172, 176, 176, 184, 186, 187, 188, 195, 199, 204, 215, 216, 227, 230, 322, 324, 331, 336, 414, 425], "q = (1/2, 1/2, 0)": [60, 60, 74, 74, 81, 81, 86, 88, 89, 91, 93, 95, 97, 101, 104, 105, 111, 114, 115, 115, 123, 123, 124, 124, 129, 131, 131, 136, 138, 139, 144, 152, 167, 168, 172, 176, 179, 181, 192, 195, 202, 202, 207, 209, 211, 214, 228, 235, 315, 315, 353, 361, 391, 392], "q = (1/2, 1/2, 1/2)": [60, 60, 76, 76, 80, 80, 88, 88, 91, 91, 96, 96, 99, 99, 108, 108, 111, 111, 119, 119, 121, 121, 125, 125, 128, 128, 136, 136, 137, 137, 148, 148, 170, 170, 174, 174, 178, 178, 194, 194, 202, 202, 209, 209, 212, 212, 231, 231, 315, 315, 357, 357, 392, 392]}, "dispersion_cm-1": {"(ζ, 0, 0)": {"ζ = 0": [0, 0, 0, 37, 49, 63, 67, 69, 69, 70, 74, 77, 78, 80, 88, 89, 92, 97, 101, 104, 104, 112, 115, 121, 130, 134, 136, 138, 139, 146, 147, 149, 155, 167, 168, 176, 177, 181, 182, 184, 186, 188, 196, 202, 216, 218, 225, 229, 322, 324, 327, 336, 415, 426], "ζ = 1/2*": [59, 62, 73, 77, 81, 82, 85, 88, 88, 90, 93, 97, 98, 100, 105, 107, 107, 115, 115, 116, 118, 120, 124, 126, 130, 130, 135, 136, 137, 138, 145, 152, 168, 169, 170, 176, 178, 182, 192, 196, 201, 202, 207, 209, 211, 214, 228, 235, 315, 315, 353, 361, 391, 392], "ζ = 1": [27, 27, 40, 40, 44, 45, 53, 56, 59, 67, 70, 70, 77, 80, 86, 88, 91, 96, 97, 101, 104, 112, 115, 116, 119, 131, 133, 138, 141, 148, 149, 157, 157, 160, 172, 176, 176, 184, 186, 187, 188, 195, 199, 204, 215, 216, 227, 230, 322, 324, 331, 336, 414, 425]}, "(0, ζ, 0)": {"ζ = 0": [0, 0, 0, 37, 49, 63, 67, 69, 69, 70, 74, 77, 78, 80, 88, 89, 92, 97, 101, 104, 104, 112, 115, 121, 130, 134, 136, 138, 139, 146, 147, 149, 155, 167, 168, 176, 177, 181, 182, 184, 186, 188, 196, 202, 216, 218, 225, 229, 322, 324, 327, 336, 415, 426], "ζ = 1/2*": [18, 22, 23, 37, 51, 54, 56, 57, 70, 71, 78, 78, 80, 82, 84, 90, 90, 96, 97, 101, 101, 105, 115, 119, 129, 131, 136, 137, 140, 148, 149, 153, 157, 161, 172, 176, 177, 184, 184, 186, 187, 188, 199, 203, 215, 217, 226, 230, 322, 324, 329, 336, 415, 426], "ζ = 1": [27, 27, 40, 40, 44, 45, 53, 56, 59, 67, 70, 70, 77, 80, 86, 88, 91, 96, 97, 101, 104, 112, 115, 116, 119, 131, 133, 138, 141, 148, 149, 157, 157, 160, 172, 176, 176, 184, 186, 187, 188, 195, 199, 204, 215, 216, 227, 230, 322, 324, 331, 336, 414, 425]}, "(0, 0, ζ)": {"ζ = 0": [0, 0, 0, 37, 49, 63, 67, 69, 69, 70, 74, 77, 78, 80, 88, 89, 92, 97, 101, 104, 104, 112, 115, 121, 130, 134, 136, 138, 139, 146, 147, 149, 155, 167, 168, 176, 177, 181, 182, 184, 186, 188, 196, 202, 216, 218, 225, 229, 322, 324, 327, 336, 415, 426], "ζ = 1/4*": [13, 17, 24, 33, 44, 63, 64, 64, 69, 69, 75, 80, 80, 80, 86, 88, 96, 98, 100, 101, 104, 112, 116, 125, 129, 136, 137, 139, 140, 146, 148, 148, 154, 162, 168, 175, 178, 182, 182, 183, 186, 188, 197, 202, 218, 219, 225, 228, 322, 324, 329, 335, 417, 425], "ζ = 1/2": [24, 24, 32, 32, 47, 47, 64, 64, 66, 66, 80, 80, 82, 82, 88, 88, 92, 92, 102, 102, 106, 106, 124, 124, 131, 131, 142, 142, 144, 144, 146, 146, 155, 155, 171, 171, 181, 181, 183, 183, 187, 187, 199, 199, 219, 219, 226, 226, 323, 323, 332, 332, 421, 421]}}, "density_of_states": {"bin_width_cm-1": 25, "percent_of_modes": [1, 4, 9, 16, 14, 14, 9, 11, 10, 2, 0, 0, 3, 4, 1, 1, 2, 0]}, "mean_frequency_cm-1": 156, "mean_frequency_by_element_cm-1": {"Ca": 151, "Mn": 160, "Al": 307, "Se": 128}, "debye_temperature_of_the_mean_frequency_K": 300, "widest_gap_cm-1": 80, "branch_groups": [{"branches": 48, "range_cm-1": [0, 235], "kinetic_energy_percent": {"Se": 60, "Ca": 25, "Mn": 12}}, {"branches": 4, "range_cm-1": [315, 361], "kinetic_energy_percent": {"Al": 79, "Se": 20}}, {"branches": 2, "range_cm-1": [391, 426], "kinetic_energy_percent": {"Al": 83, "Se": 16}}], "zero_point_energy_meV_per_atom": 29.1, "vibrational_free_energy_meV_per_atom": {"50 K": 28, "100 K": 24, "200 K": 2, "298 K": -31, "600 K": -174, "1000 K": -423}, "vibrational_entropy_J_per_K_mol_atoms": {"50 K": 4.6, "100 K": 13.6, "200 K": 27.2, "298 K": 36.4, "600 K": 53.3, "1000 K": 65.9}, "isochoric_heat_capacity_J_per_K_mol_atoms": {"50 K": 8.8, "100 K": 16.8, "200 K": 22.0, "298 K": 23.5, "600 K": 24.6, "1000 K": 24.8}, "isochoric_specific_heat_at_298_K_J_per_g_K": 0.38, "mean_on_site_force_constant_N_per_m": {"Ca": 60, "Mn": 93, "Al": 169, "Se": 95}, "rms_displacement_along_one_axis_at_298_K_Å": {"Ca": 0.123, "Mn": 0.117, "Al": 0.11, "Se": 0.116}, "rms_displacement_along_one_axis_at_0_K_Å": {"Ca": 0.057, "Mn": 0.05, "Al": 0.054, "Se": 0.047}, "rms_displacement_by_axis_at_298_K_Å": {"Ca": {"a": 0.1, "b": 0.132, "c": 0.133}, "Mn": {"a": 0.103, "b": 0.133, "c": 0.112}, "Al": {"a": 0.1, "b": 0.115, "c": 0.114}, "Se": {"a": 0.107, "b": 0.126, "c": 0.113}}}, "ground_state": {"method": "r²SCAN", "program": "dft", "energy_above_hull_meV_per_atom": 70, "magnetic_order": "ferromagnetic"}, "notes_on_the_results": {"notes": ["For the interpolation, each force constant is shared among its pair's periodic images, with weights that fall as the seventh power of their distance, and the shares are then adjusted to meet Born and Huang's conditions of rotational invariance and zero stress. That leaves the modes at the superlattice's own wavevectors as they were calculated.", "The zone's boundary is listed only where a wave doubles the cell. The softest mode there has 72% of its kinetic energy on Se, 14% on Ca and 11% on Mn. Se moves furthest.", "The forces are those of its calculated ferromagnetic order at 0 K.", "The dispersion's lines are in the reciprocal axes of the conventional cell, and run from Γ up to the wave that doubles the primitive cell. A point with * is interpolated, which is least sure for the lowest branches, and can make a real mode imaginary, or an imaginary one real. On a superlattice under 10 Å across, a low mode with * can be off by half or more, as one was in our test of HfVGe."]}, "run_times": {"this_property": ["r²SCAN single point, 200 runs (spin-polarised): from 43 s (18 atoms, 128 k-points) to 10 min (36 atoms, 160 k-points) on 16 vCPUs, summing to 10 h.", "phonopy, phonon spectrum and thermal properties from given force constants (18 atoms): 2 s on 4 vCPUs (AMD EPYC).", "phonopy, phonon spectrum and thermal properties from given force constants (18 atoms): 4 s on 1 vCPU (Intel Xeon).", "phonopy, phonon density of states from given force constants (18 atoms): 1 s on 1 vCPU (Intel Xeon).", "phonopy, phonon dispersion from given force constants (18 atoms): 1 s on 1 vCPU (Intel Xeon).", "Together these used 166 vCPU-hours."]}}